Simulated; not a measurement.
{"formula": "La10Se19", "space_group": "P4_2/n", "property": "effective masses", "method": {"name": "r²SCAN+rVV10 without spin–orbit coupling or phonons, as the bare bands' conductivity masses, averaged over each edge's carriers at 300 K", "program": "The DFT code and BoltzTraP2 26.3.1", "known_error": "In our tests against HSE06 with spin–orbit coupling, r²SCAN's mean masses were 8% off for the electrons of 12 semiconductors and 13% off for the holes of nine, which were mostly too light."}, "notes": ["A carrier's mass is the harmonic mean over directions.", "The distance to the next band is the least at one k-point, among the states within 0.1 eV of the edge.", "Values are capped at 50 mₑ. A heavier mass is only rough, and the interpolation's noise can make it far too light.", "Coordinates of k are in the reciprocal axes of the conventional cell."], "caution": "The crystal's structure or ground state is in some doubt; see the notes after the results.", "values": {"electron_mass_mₑ": 0.44, "electron_masses_by_direction_mₑ": {"in the ab plane": 0.37, "along c": 0.7}, "electron_density_of_states_mass_mₑ": 0.45, "effective_density_of_conduction_states_at_300_K_per_cm3": 7.5e+18, "conduction_bottom_at": "Γ", "distance_to_the_next_conduction_band_eV": 0.21, "hole_mass_mₑ": 0.66, "hole_masses_by_direction_mₑ": {"in the ab plane": 0.44, "along c": "over 50"}, "hole_density_of_states_mass_mₑ": 3.4, "effective_density_of_valence_states_at_300_K_per_cm3": 1.6e+20, "valence_top_at": "near k = (0.2, 0.07, 0.33)", "distance_to_the_next_valence_band_eV": 0.0}, "structure": {"origin_choice": 2, "cell": {"a": 9.462, "c": 17.107}, "sites": [["La", "4e", 0.75, 0.25, 0.1153], ["La", "8g", 0.043, 0.1528, 0.3795], ["La", "8g", 0.0543, 0.1482, 0.8964], ["Se", "2a", 0.25, 0.25, 0.25], ["Se", "4e", 0.75, 0.25, 0.4341], ["Se", "8g", 0.028, 0.6786, 0.2504], ["Se", "8g", 0.0486, 0.1522, 0.0736], ["Se", "8g", 0.0525, 0.1488, 0.5631], ["Se", "8g", 0.0708, 0.6145, 0.7492]], "relaxed_in": "r²SCAN+rVV10", "starting_structure": "a calculated one from the Materials Project"}, "ground_state": {"method": "r²SCAN+rVV10", "program": "dft", "energy_above_hull_meV_per_atom": 0, "magnetic_order": "none"}, "notes_on_the_results": {"notes": ["Holes, whose edge lies at a point near k = (0.2, 0.07, 0.33): 0.44 mₑ in the ab plane and 440 along c, with a harmonic mean of 0.66. Their density-of-states mass, with all bands and valleys, is 3.45 mₑ. At the edge's own wavevector, the next band lies 0.01 eV lower. Among the states within 0.1 eV of the edge, that vertical distance falls to zero.", "The remaining notes are on the crystal's structure and ground state.", "At its size, the gap in r²SCAN+rVV10 is typically 20 to 40% too narrow, by our tests, and can be under half the real one."]}, "run_times": {"this_property": ["r²SCAN+rVV10 single point with band energies, 7 runs (58 atoms, 18 k-points): from 21 s (bands at 1 k-point) to 12 min (bands at 320 k-points) on 16 vCPUs (AMD EPYC), summing to 40 min.", "BoltzTraP2, band interpolation and Boltzmann transport (58 atoms, 6 bands, 530 irreducible k-points): 5 s on 4 vCPUs (AMD EPYC).", "Together these used 11 vCPU-hours."]}}